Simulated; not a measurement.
{"formula": "Rh6CuZn", "space_group": "C2/m", "property": "orbital make-up of the electronic states", "method": {"name": "r²SCAN, with Löwdin's projections of the states", "program": "our DFT code", "known_error": "In our tests on 61 crystals, our DFT code and VASP agreed within 0.05 eV on a centre and 1 point on a share nine times in ten, but another choice of orbitals often changes a share by 10 to 60% of itself, and typically moves a centre by 0.1 eV, or by 0.3 for an early metal's d and 0.7 for a metal's p."}, "notes": ["Our DFT code projects the states on free atoms' orbitals, made orthogonal by Löwdin's method, and our own script averages over energy, so counts and shares are approximate.", "A shell's centre is the mean energy of the middle 80% of its filled states, over all its element's atoms, and its marks are the means around their 10% and 90% points. Its count includes its share of the bonds, so a formally empty shell has one too.", "In our tests against measurement (in arXiv:1505.05245 and arXiv:2007.11150), r²SCAN put the d states of Zn and Cd 1.6 to 3.2 eV too high.", "Energies are from the Fermi level, and states are counted down to −12 eV, or −17 for Zn 3d. A shell may have gaps between its marks, so its centre is a mean and needn't be a level. Weight in a distant band can pull a mark far out, and the centre too.", "Densities of states are of both spins, and are converged to about 5%, except beside narrow peaks and in dips. Those at the Fermi level are averaged over about 0.1 eV, so beside a steep edge they take in its tail.", "The rest of the states lies in shells that aren't named, such as most elements' outer s, or in no orbital, as between the atoms. Most metals' empty p shells aren't projected on, so their neighbours' counts and shares take in part of that weight."], "values": {"filled_shells": {"Rh 4d": {"electrons_per_atom": 8.3, "centre_eV": -2.78, "lower_mark_eV": -5.1, "upper_mark_eV": -0.6}, "Cu 3d": {"electrons_per_atom": 9.7, "centre_eV": -2.62, "lower_mark_eV": -4.4, "upper_mark_eV": -1.0}, "Zn 3d": {"electrons_per_atom": 10.0, "centre_eV": -7.12, "lower_mark_eV": -7.2, "upper_mark_eV": -6.1}}, "states_at_the_fermi_level_per_eV_per_atom": 0.79, "mean_states_per_eV_per_atom_in_ranges_from_the_fermi_level": {"−1.5 to 0 eV": 1.41, "−0.3 to 0 eV": 1.13, "0 to 0.3 eV": 0.71, "0 to 1.5 eV": 0.75}, "shares_at_the_fermi_level_percent": {"Rh 4d": 86, "Cu 3d": 6, "the rest": 8}, "states_at_the_fermi_level_per_eV_per_atom_of_its_element": {"Rh 4d": 0.91, "Cu 3d": 0.36, "Zn 3d": 0.021}}, "structure": {"cell": {"a": 8.456, "b": 3.763, "c": 7.534, "beta": 116.48}, "sites": [["Rh", "4i", 0.2494, 0, 0.3739], ["Rh", "4i", 0.2508, 0, 0.8759], ["Rh", "4i", 0.4998, 0, 0.2485], ["Cu", "2a", 0, 0, 0], ["Zn", "2c", 0, 0, 0.5]], "relaxed_in": "r²SCAN", "starting_structure": "a calculated one from the Alexandria database"}, "ground_state": {"method": "r²SCAN", "program": "our DFT code", "energy_above_hull_meV_per_atom": 21, "magnetic_order": "none"}, "notes_on_the_results": {"notes": ["Within 1.5 eV of the Fermi level the density of states, per eV and atom and averaged over about 0.1 eV, is highest (1.94) at −0.90 eV. It stays above half of that from −1.48 to −0.08 eV. Within 1.5 eV of the Fermi level it is lowest (0.35) at the upper end of that range."]}, "run_times": {"this_property": ["Our DFT code, r²SCAN single point with density of states (8 atoms, 11×11×11 k-mesh, 20×20×20 k-mesh for the density of states): 90 s on 16 vCPUs (AMD EPYC)."]}}